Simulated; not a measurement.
{"formula": "K2Cr2O7", "space_group": "P-1", "property": "band gap", "method": {"name": "HSE06, without phonons or spin–orbit coupling, but for the values that name the coupling", "program": "dft", "known_error": "We have no test on chromates, and in our tests on 35 oxides of other early transition metals with wide gaps, HSE06 lay 1.0 eV above the measured edge of absorption on average."}, "notes": ["The chromate ion also absorbs light below this gap, by an excitation within the ion, so the gap is no edge of absorption.", "HSE06's band edges were sought on its k-mesh, at points where the ground state's bands lie at or near their edges, and where its own levels pointed to a narrower gap. So a place that symmetry doesn't fix is usually taken from those bands, and is only rough.", "Coordinates of k are in the reciprocal axes of the conventional cell."], "values": {"band_gap_eV": 4.26, "gap_type": "direct", "valence_top_at": "near k = (0.43, 0.06, 0.33)", "conduction_bottom_at": "near k = (0.43, 0.06, 0.33)", "least_direct_gap_eV": 4.26, "band_gap_with_spin_orbit_eV": 4.26}, "structure": {"cell": {"a": 7.376, "b": 7.397, "c": 13.388, "alpha": 94.68, "beta": 98.27, "gamma": 90.5}, "sites": [["K", "2i", 0.1222, 0.1474, 0.14], ["K", "2i", 0.2575, 0.2577, 0.8464], ["K", "2i", 0.296, 0.8357, 0.6409], ["K", "2i", 0.3374, 0.581, 0.341], ["Cr", "2i", 0.1874, 0.069, 0.3891], ["Cr", "2i", 0.1914, 0.3421, 0.583], ["Cr", "2i", 0.1997, 0.6801, 0.0868], ["Cr", "2i", 0.3994, 0.7236, 0.8954], ["O", "2i", 0.0271, 0.9828, 0.3037], ["O", "2i", 0.043, 0.4317, 0.6469], ["O", "2i", 0.0297, 0.8086, 0.0533], ["O", "2i", 0.0787, 0.2038, 0.4772], ["O", "2i", 0.1303, 0.5143, 0.1428], ["O", "2i", 0.2658, 0.8804, 0.8532], ["O", "2i", 0.2905, 0.5955, 0.977], ["O", "2i", 0.302, 0.9132, 0.4442], ["O", "2i", 0.3116, 0.4978, 0.544], ["O", "2i", 0.3206, 0.1963, 0.3374], ["O", "2i", 0.3273, 0.2168, 0.6517], ["O", "2i", 0.3534, 0.7979, 0.1621], ["O", "2i", 0.4134, 0.1894, 0.0436], ["O", "2i", 0.4391, 0.5864, 0.8016]], "relaxed_in": "r²SCAN", "starting_structure": "a measured one from the Crystallography Open Database"}, "ground_state": {"method": "r²SCAN", "program": "dft", "energy_above_hull_meV_per_atom": 0, "band_gap_eV": 3.04, "magnetic_order": "none"}, "notes_on_the_results": {"notes": ["The valence bands are as high at the zone-boundary point k = (0.5, 0, −0.5), to within 0.01 eV.", "The conduction bands are as low at the zone-boundary point k = (0, 0.5, −0.5), to within 0.01 eV.", "Spin–orbit coupling doesn't change the gap in r²SCAN on this structure, and so is taken not to change HSE06's."]}, "run_times": {"this_property": ["HSE06 single point with band energies (44 atoms, 8 k-points, bands at 6 k-points): 21 s on 32 vCPUs (AMD EPYC).", "r²SCAN+SOC single point with band energies (44 atoms, 18 k-points, with a search for the band edges over many further k-points): 35 s on 16 vCPUs (AMD EPYC).", "Together these used 21 vCPU-minutes.", "Of these, the runs added for a study of the band edges with spin–orbit coupling (methods run: r²SCAN+SOC) used 9.3 vCPU-minutes.", "A calculation may also rest on runs that weren't added for it."]}}